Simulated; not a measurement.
{"formula": "C14H12FeN2O6", "space_group": "C2/c", "property": "magnetic ground state among collinear orders", "method": {"name": "r²SCAN+rVV10", "program": "dft", "known_error": "On insulators without a U in our tests, it told rightly whether a magnet has a net moment or is an antiferromagnet in 124 of 135, missed measured ordered moments by 0.4 μB on average, and gave an order to 9 of 22 that really have none. Its competing phases and elements may have used any of our builds. Put on one zero, their energies agreed within 0.13 meV per atom in nine of ten, but about one magnetic run in fifty ended in another state."}, "notes": ["The moments are spins alone, and a site's is that within a sphere whose radius is about 0.4 of its atom's shortest bond.", "Without a U, the gap in r²SCAN+rVV10 of a compound with moments on an open d shell can be several times too narrow."], "caution": "Some of these results are doubtful; see the notes after them.", "structure": {"cell": {"a": 21.542, "b": 4.922, "c": 12.485, "beta": 92.19}, "sites": [["N", "8f", 0.0922, 0.0598, 0.4307], ["H", "8f", 0.057, 0.3706, 0.3371], ["H", "8f", 0.0897, 0.2766, 0.7563], ["H", "8f", 0.1233, 0.2241, 0.6317], ["H", "8f", 0.1358, 0.2472, 0.0177], ["H", "8f", 0.2329, 0.23, 0.9154], ["H", "8f", 0.2413, 0.1063, 0.2675], ["Fe", "4a", 0, 0, 0], ["C", "8f", 0.0482, 0.5055, 0.627], ["C", "8f", 0.0967, 0.2406, 0.351], ["C", "8f", 0.1048, 0.3792, 0.684], ["C", "8f", 0.1408, 0.1051, 0.9526], ["C", "8f", 0.1491, 0.2614, 0.2898], ["C", "8f", 0.1949, 0.0926, 0.8959], ["C", "8f", 0.1997, 0.0926, 0.3131], ["O", "8f", 0.0062, 0.3411, 0.5988], ["O", "8f", 0.0461, 0.2405, 0.1147], ["O", "8f", 0.1546, 0.4376, 0.2074]], "relaxed_in": "r²SCAN+rVV10", "starting_structure": "a measured one from the Crystallography Open Database"}, "values": {"magnetic_order": "antiferromagnetic", "kind_of_order_is_decided_in_this_method": true, "net_moment_μB_per_formula_unit": 0.0, "site_moments_μB": {"Fe": [3.5, -3.5]}, "list_of_orders": [{"order": "the ground state's order (spins opposed in all of the Fe–Fe pairs at 4.92 Å, none at 6.24 Å and half at 11.04 Å)", "energy_meV_per_magnetic_atom": -4.5}, {"order": "spins opposed in all of the Fe–Fe pairs at 4.92 Å, all at 6.24 Å and half at 11.04 Å", "energy_meV_per_magnetic_atom": -4.4}, {"order": "spins opposed in none of the Fe–Fe pairs at 4.92 Å, none at 6.24 Å and all at 11.04 Å", "energy_meV_per_magnetic_atom": -0.1}, {"order": "parallel spins", "energy_meV_per_magnetic_atom": 0}]}, "ground_state": {"method": "r²SCAN+rVV10", "program": "dft", "energy_above_hull_meV_per_atom": 247}, "notes_on_the_results": {"notes": ["By their coarse meshes of k-points, the list's energies can be several meV off.", "Spins are opposed in all of the Fe–Fe pairs at 4.92 Å and in none at 6.24 Å. The spins form alternating (110) layers, 4.8 Å apart.", "This is the lowest state found from nine collinear starts. The list's distances and energies, per Fe, are from rougher runs with fewer k-points, on the structure relaxed from parallel spins. With the two compared states relaxed and with the full k-points, this state lies 4.6 meV per Fe below parallel spins. The list leaves out further states, from +0.1 up."]}}